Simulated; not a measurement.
{"formula": "Fe4GaAl3", "space_group": "Pmmm", "property": "vacancy", "of": {"defect": "Al vacancy", "site": ["Al", "2s", 0.5, 0, 0.2485], "charge": 0}, "method": {"name": "r²SCAN supercell, relaxed in a fixed cell", "program": "dft", "known_error": "In 25 pure metals the vacancy's energy was 0.3 eV from the measured one on average and up to 1.1 eV off; no alloy or metallic compound was checked, and of magnetic compounds only two oxides, whose O vacancies were 0.3 and 0.9 eV too high."}, "notes": ["It is in an antiferromagnetic supercell of 64 atoms that repeats every 10.5 Å.", "In the compound the chemical potential of Al is at most its element's, and wherever it is lower, the vacancy costs less by as much.", "An element's sites are numbered in the order in which the structure lists them.", "The remaining notes are on the crystal's structure and ground state.", "r²SCAN can give a metal moments that are too large, or that the real one lacks, and can choose the wrong order."], "caution": "The crystal's structure or ground state is in some doubt; see the notes after the results.", "structure": {"cell": {"a": 3.732, "b": 3.7, "c": 7.403}, "sites": [["Fe", "1a", 0, 0, 0], ["Fe", "1c", 0, 0, 0.5], ["Fe", "2r", 0, 0.5, 0.2508], ["Ga", "1f", 0.5, 0.5, 0], ["Al", "1h", 0.5, 0.5, 0.5], ["Al", "2s", 0.5, 0, 0.2485]], "relaxed_in": "r²SCAN", "starting_structure": "a calculated one from the Alexandria database"}, "values": {"formation_energy_with_its_atom_put_in_its_element_eV": 1.99, "the_same_with_no_atom_moved_eV": 2.25, "element_as": "fcc Al (space group Fm-3m)", "change_of_net_moment_muB": 0.0}, "ground_state": {"method": "r²SCAN", "program": "dft", "energy_above_hull_meV_per_atom": 0, "magnetic_order": "antiferromagnetic"}, "notes_on_the_results": {"notes": ["Of the sites that DFT relaxed, the cheapest is Al2.", "Relaxing moves the nearest atoms: 2 Ga by 0.16 Å inwards; 8 Fe by 0.02 Å outwards on average; 2 Al by 0.19 Å inwards.", "A learned potential (PET-OMat) gave DFT its first guesses, and found no other low minimum by pushing the atoms around this vacancy. Also relaxed: Al1, 0.12 eV higher (its largest move is Al's 0.22 Å).", "The remaining notes are on the crystal's structure and ground state.", "The crystal's relaxation moved far from the starting structure."]}, "run_times": {"this_property": ["The learned potential PET-OMat, relaxations of a supercell with a vacancy (63 atoms, 2 defect positions): 41 s on 16 vCPUs (AMD EPYC).", "r²SCAN relaxation in a fixed cell, 2 runs (3×3×3 k-mesh, spin-polarised, 4 steps): 59 s (64 atoms) and 61 s (63 atoms) on 16 vCPUs (Intel Xeon 6975P-C).", "r²SCAN relaxation in a fixed cell (63 atoms, 3×3×3 k-mesh, spin-polarised, 4 steps): 6 s on one H100 GPU.", "r²SCAN single point, 2 runs (16 atoms, spin-polarised): 32 s (108 k-points) and 41 s (768 k-points) on 4 vCPUs.", "r²SCAN single point, 2 runs (63 atoms, 3×3×3 k-mesh, spin-polarised): 2.6 to 8.2 min each on 4 vCPUs (Intel Xeon).", "r²SCAN single point, 2 runs (63 atoms, 192 k-points, spin-polarised): 3.6 to 5.0 min each on 16 vCPUs.", "Together these used 3.8 vCPU-hours and 6 s of an H100.", "Its runs, timed or not, include those on the perfect crystal, but not any shared ones behind its element's energy."]}}